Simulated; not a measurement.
{"formula": "KCeSiS4", "space_group": "P2_1", "property": "lattice thermal conductivity", "of": {"temperature_K": 600}, "method": {"name": "the phonons' Boltzmann equation with three-phonon, four-phonon and isotope scattering but none by spins, and wave-like tunnelling between branches, on forces from r²SCAN+rVV10", "program": "The DFT code, phono3py 4.13 and FourPhonon 1.3, with our own scripts for the force constants", "known_error": "In our test of r²SCAN near 300 K on 7 crystals with such strongly damped phonons, it was typically a factor of 1.4 from the measured value, and mostly too low. None of those was a metal or a magnet, or held hydrogen."}, "notes": ["The crystal is taken as perfectly ordered, and any mixing of its elements on one kind of site, as in a solid solution, would usually lower the conductivity, and greatly if their masses differ widely.", "The conductivity is a mean over directions, for the perfect lattice as it is at 0 K, whether or not that survives to this temperature.", "The force constants were fitted to the forces in 142 randomly displaced supercells, with Born charges found by perturbation theory with PBEsol+U, on the crystal as relaxed in that, with a U of 4 eV on Ce.", "The forces are those of the ferromagnetic state that was calculated, at 0 K. Heat that the spins carry is left out, and so is their scattering of phonons. That scattering would lower the lattice's part, above all where the spins are disordered. In our test at 300 K, MnF₂, MnO and MnTe, and NiO and Fe₂O₃ with a U, came out at 0.7 to 1.4 times their measured conductivities, but Cr₂O₃ at 3.4 times.", "The strongest bonds set the cubic forces' share, which says little of a loosely held atom.", "The carriers' medians are weighted by the heat that each mode carries, and that of the free path needn't be the product of the other two. These medians follow whichever modes still carry the heat, so more scattering can raise them.", "Branches are counted from the lowest at each wavevector.", "The phonons' mesh has 567 wavevectors, and a listed mode's share of the heat is that of all its equivalent wavevectors together. The modes nearest Γ also stand for the longer waves that the mesh misses, so their shares, and those of the lowest frequencies, depend on the mesh. The four-phonon rates are sampled at random, so the lifetime and share of a mode that is scattered mostly that way can be far off.", "Tunnelling between branches is in the conductivity, and is left out of the shares of the heat and of the medians.", "An element's sites are numbered in the order in which the structure lists them.", "The heat capacity and the diffusivity too are the vibrations' alone.", "Wavevectors q are in the reciprocal axes of the conventional cell.", "The remaining notes are on the crystal's structure and ground state.", "r²SCAN leaves the 4f electron of trivalent Ce at the Fermi level, which can make an insulator a metal. A partly filled 4f shell has several states in r²SCAN, and a calculation can end in one that is up to 0.1 eV per atom above the lowest.", "r²SCAN+rVV10 can choose the wrong magnetic order, or give one to a crystal that really has none."], "caution": "Some of these results are doubtful; see the notes after them.", "structure": {"cell": {"a": 6.536, "b": 6.608, "c": 8.562, "beta": 107.62}, "sites": [["K", "2a", 0.2253, 0, 0.4328], ["Ce", "2a", 0.2663, 0.0172, 0.9456], ["Si", "2a", 0.2876, 0.4887, 0.1874], ["S", "2a", 0.0935, 0.4893, 0.3429], ["S", "2a", 0.1003, 0.4556, 0.9366], ["S", "2a", 0.4829, 0.7516, 0.2205], ["S", "2a", 0.4852, 0.7495, 0.7659]], "relaxed_in": "r²SCAN+rVV10", "starting_structure": "a calculated one from the Materials Project"}, "values": {"conductivity_W_per_m_K": 0.53, "conductivity_by_axis_W_per_m_K": {"a": 0.58, "b": 0.64, "c": 0.41}, "principal_conductivities_W_per_m_K": [0.37, 0.58, 0.64], "isotopically_pure_conductivity_W_per_m_K": 0.53, "conductivity_in_100_nm_grains_W_per_m_K": 0.49, "conductivity_by_axis_within_one_100_nm_grain_W_per_m_K": {"a": 0.53, "b": 0.6, "c": 0.37}, "frequency_below_which_heat_is_carried_in_100_nm_grains_cm-1": {"50%": 35, "90%": 192}, "percent_of_heat_by_the_lowest_three_branches_in_100_nm_grains": 75, "lattice_thermal_diffusivity_mm2_per_s": 0.33, "isochoric_heat_capacity_MJ_per_m3_K": 1.59, "heat_carriers": {"median_free_path_nm": 6.7, "median_speed_km_per_s": 2.0, "median_lifetime_ps": 2.9, "percent_of_heat_capacity_that_carries_half_the_heat": 0.63}, "frequency_below_which_heat_is_carried_cm-1": {"50%": 32, "90%": 182}, "percent_of_heat_by_frequency_cm-1": {"0 to 50": 74, "50 to 100": 10, "100 to 150": 3, "150 to 200": 5, "200 to 250": 1, "250 to 300": 2, "over 300": 4}, "percent_of_heat_by_branch": {"1": 27, "2": 27, "3": 24, "4": 2, "5": 0, "6": 1, "7 to 42": 18}, "modes_that_carry_the_most_heat": [{"branch": 3, "at": "q = (1/9, 0, 0)", "equivalent_wavevectors": 2, "frequency_cm-1": 24, "speed_km_per_s": 4.3, "lifetime_ps": 9.3, "percent_of_heat": 3.9}, {"branch": 3, "at": "q = (0, 1/9, 0)", "equivalent_wavevectors": 2, "frequency_cm-1": 23, "speed_km_per_s": 3.9, "lifetime_ps": 9.5, "percent_of_heat": 3.1}, {"branch": 3, "at": "q = (0, 0, 1/7)", "equivalent_wavevectors": 2, "frequency_cm-1": 21, "speed_km_per_s": 3.4, "lifetime_ps": 11, "percent_of_heat": 2.7}, {"branch": 2, "at": "q = (0, 0, 1/7)", "equivalent_wavevectors": 2, "frequency_cm-1": 14, "speed_km_per_s": 2.5, "lifetime_ps": 15, "percent_of_heat": 2.0}, {"branch": 1, "at": "q = (1/9, 1/9, 0)", "equivalent_wavevectors": 4, "frequency_cm-1": 17, "speed_km_per_s": 2.2, "lifetime_ps": 11, "percent_of_heat": 2.0}, {"branch": 2, "at": "q = (1/9, 0, 0)", "equivalent_wavevectors": 2, "frequency_cm-1": 14, "speed_km_per_s": 2.8, "lifetime_ps": 11, "percent_of_heat": 1.8}, {"branch": 2, "at": "q = (0, 1/9, 1/7)", "equivalent_wavevectors": 4, "frequency_cm-1": 19, "speed_km_per_s": 2.2, "lifetime_ps": 9.8, "percent_of_heat": 1.8}, {"branch": 2, "at": "q = (1/9, 1/9, 0)", "equivalent_wavevectors": 4, "frequency_cm-1": 21, "speed_km_per_s": 2.6, "lifetime_ps": 7.2, "percent_of_heat": 1.8}], "heat_capacity_weighted_anharmonic_linewidth_percent_of_frequency": 7.7, "cubic_forces_at_classical_thermal_displacements_percent_of_harmonic": 26, "four_phonon_percent_of_heat_carrying_phonons_scattering": 16, "tunnelling_percent_of_conductivity": 35}, "ground_state": {"method": "r²SCAN+rVV10", "program": "dft", "energy_above_hull_meV_per_atom": 0, "magnetic_order": "ferromagnetic", "kind_of_order_is_decided_in_this_method": false}, "notes_on_the_results": {"notes": ["The direction of the lowest principal value lies 7° from the normal to a and b.", "The conductivity would be 15% higher without four-phonon scattering, and unchanged in the relaxation-time approximation.", "Our own correction for the longest sound waves, which phono3py's mesh samples poorly, gives 10% of the conductivity.", "The grains' walls are taken to scatter every phonon. The conductivity in grains includes 0.18 W/(m K) of tunnelling, which was calculated again with the walls' scattering added to the modes' widths. The values by axis within one grain include tunnelling.", "Tunnelling isn't calculated again for the mean values without four-phonon scattering and with one isotope of each element, but is held at 0.18 W/(m K).", "By the fitted force constants, the lowest optical mode at Γ is 73 cm⁻¹, moving the atoms mostly along b, with 43% of its kinetic energy on Ce, 34% on S (15% on S2) and 21% on K; and the lowest mode of the waves that double the cell, at q = (0, 0, 1/2), is 28 cm⁻¹, moving the atoms mostly along b, with 52% of its kinetic energy on Ce and 37% on S (11% on S2). Under 40 cm⁻¹ the fit can be off by tens of cm⁻¹, and can hide a weak instability. A mode can be low because its atoms are heavy, so these shares needn't show which atom is held most loosely.", "At 600 K its phonons are strongly damped. Heat then also shifts their frequencies, which is left out, and can change the value by a third or more.", "The fitted force constants give no imaginary phonon.", "Its stability wasn't tested further by a spectrum from frozen waves.", "The remaining notes are on the crystal's structure and ground state.", "The magnetic order is undecided, since the lowest states are too close to rank with confidence.", "The gap depends on the order: in r²SCAN+rVV10 and on the same k-points, another state, with opposed spins and no net moment, has a gap that is 0.06 eV wider.", "Beside the open 4f shell of trivalent Ce, the gap in r²SCAN+rVV10 usually opens at the 4f levels, and one of this size was typically a third of HSE06's in our tests."]}, "run_times": {"this_property": ["Drawing of randomly displaced supercells: 2 s on 4 vCPUs (AMD EPYC).", "r²SCAN+rVV10 single point, 146 runs (spin-polarised): from 33 s (42 atoms, 6 k-points) to 7.3 min (70 atoms, 6 k-points) on 16 vCPUs (AMD EPYC), summing to 3.3 h.", "PBEsol+U single point, 4 runs (14 atoms, spin-polarised): from 24 s (18 k-points, light settings) to 3.9 min (24 k-points) on 4 vCPUs (AMD EPYC), summing to 5.5 min.", "PBEsol+U single point (14 atoms, 120 k-points, spin-polarised): 1.9 min on 16 vCPUs (AMD EPYC).", "PBEsol+U search for the lowest filling of the orbitals, 2 runs (14 atoms, 12 k-points, spin-polarised, light settings): 1.8 to 2.5 min each on 4 vCPUs (AMD EPYC).", "PBEsol+U relaxation (14 atoms, 24 k-points, spin-polarised, 7 steps): 94 s on 16 vCPUs (AMD EPYC).", "PBEsol+U single point with band energies, 2 runs (14 atoms, 120 k-points, spin-polarised): 44 s (bands at 21 k-points) and 53 s (bands at 76 k-points) on 16 vCPUs (AMD EPYC).", "PBEsol+U DFPT permittivity and Born charges with their ground state (14 atoms, 48 k-points, 192-point k-mesh for the field's response in a reduced basis, 480-point k-mesh for the sum of the electric susceptibility, spin-polarised): 5.4 min on 16 vCPUs (AMD EPYC).", "phono3py and FourPhonon, phonon Boltzmann transport with three-phonon scattering and randomly sampled four-phonon processes, after a fit of force constants to given forces (14 atoms, 567 three-phonon q-points): 8.8 min on 16 vCPUs (Intel Xeon).", "Together these used 58 vCPU-hours."]}}